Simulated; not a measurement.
{"formula": "CaCoGe3", "space_group": "Cmmm", "property": "orbital make-up of the electronic states", "method": {"name": "r²SCAN, with Löwdin's projections of the states", "program": "our DFT code", "known_error": "In our tests on 61 crystals, our DFT code and VASP agreed within 0.05 eV on a centre and 1 point on a share nine times in ten, but another choice of orbitals often changes a share by 10 to 60% of itself, and typically moves a centre by 0.1 eV, or by 0.3 for an early metal's d and 0.7 for a metal's p."}, "notes": ["Our DFT code projects the states on free atoms' orbitals, made orthogonal by Löwdin's method, and our own script averages over energy, so counts and shares are approximate.", "A shell's centre is the mean energy of the middle 80% of its filled states, over all its element's atoms, and its marks are the means around their 10% and 90% points. Its count includes its share of the bonds, so a formally empty shell has one too.", "Energies are from the Fermi level, and states are counted down to −12 eV, or −17 for Ge 4s and Ge 4p. A shell may have gaps between its marks, so its centre is a mean and needn't be a level. Weight in a distant band can pull a mark far out, and the centre too.", "Densities of states are of both spins, and are converged to about 5%, except beside narrow peaks and in dips. Those at the Fermi level are averaged over about 0.1 eV, so beside a steep edge they take in its tail.", "The rest of the states lies in shells that aren't named, such as most elements' outer s, or in no orbital, as between the atoms. Most metals' empty p shells aren't projected on, so their neighbours' counts and shares take in part of that weight.", "The empty d shell of Ca is projected on for the shares, and not for the counts.", "The d shell of Ca is wide enough to take in part of the neighbours' states, so its weight at the Fermi level can be too high.", "The remaining notes are on the crystal's structure and ground state.", "r²SCAN puts the magnetic metals Cr, Fe and Co too low in energy beside many of their compounds, so one that has been made can seem unstable, most of all where that element is among its competing phases.", "r²SCAN can give a metal moments that are too large, or that the real one lacks, and can choose the wrong order."], "caution": "The crystal's structure or ground state is in some doubt; see the notes after the results.", "values": {"filled_shells": {"Co 3d": {"electrons_per_atom": 8.0, "centre_eV": -1.78, "lower_mark_eV": -3.4, "upper_mark_eV": -0.5}, "Ge 4s": {"electrons_per_atom": 1.5, "centre_eV": -8.69, "lower_mark_eV": -11.2, "upper_mark_eV": -4.3}, "Ge 4p": {"electrons_per_atom": 3.0, "centre_eV": -3.18, "lower_mark_eV": -7.7, "upper_mark_eV": -0.9}}, "states_at_the_fermi_level_per_eV_per_atom": 0.48, "mean_states_per_eV_per_atom_in_ranges_from_the_fermi_level": {"−1.5 to 0 eV": 0.73, "−0.3 to 0 eV": 0.55, "0 to 0.3 eV": 0.47, "0 to 1.5 eV": 0.35}, "shares_at_the_fermi_level_percent": {"Co 3d": 44, "Ge 4p": 34, "Ca 3d": 12, "Ge 4s": 5, "the rest": 4}, "states_at_the_fermi_level_per_eV_per_atom_of_its_element": {"Ca 3d": 0.29, "Co 3d": 1.07, "Ge 4s": 0.038, "Ge 4p": 0.28}}, "structure": {"cell": {"a": 4.07, "b": 21.538, "c": 4.209}, "sites": [["Ca", "4i", 0, 0.1692, 0], ["Co", "4j", 0, 0.3927, 0.5], ["Ge", "4i", 0, 0.4424, 0], ["Ge", "4j", 0, 0.0579, 0.5], ["Ge", "4j", 0, 0.2858, 0.5]], "relaxed_in": "r²SCAN", "starting_structure": "a calculated one, made by putting other elements into a structure from the Materials Project or the Crystallography Open Database and relaxing it with the learned potential PET-OMat"}, "ground_state": {"method": "r²SCAN", "program": "our DFT code", "energy_above_hull_meV_per_atom": 35, "magnetic_order": "antiferromagnetic", "kind_of_order_is_decided_in_this_method": false}, "notes_on_the_results": {"notes": ["Within 1.5 eV of the Fermi level the density of states, per eV and atom and averaged over about 0.1 eV, is highest (0.97) at −0.85 eV. Within 1.5 eV of the Fermi level it is lowest (0.25) at +1.15 eV.", "The remaining notes are on the crystal's structure and ground state.", "The magnetic order is undecided, since the lowest states are too close to rank with confidence."]}, "run_times": {"this_property": ["Our DFT code, r²SCAN single point with density of states, 2 runs (20 atoms, 180 k-points, 864-point k-mesh for the density of states, spin-polarised): 2.4 to 3.5 min each on 16 vCPUs.", "Of these, the runs added for the analysis of the shells (methods run: r²SCAN) used 55 vCPU-minutes.", "Of these, the runs added for the analysis of the Fermi level (methods run: r²SCAN) used 38 vCPU-minutes.", "A calculation may also rest on runs that weren't added for it."]}}